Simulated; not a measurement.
{"series": "The size of a vacancy of Ni in metals", "what_changes": "the host", "about": "These values are gathered from the members' own records, and the series may have further members that aren't given here. A pair of members is compared in the methods that have both. The methods disagree on it if two put it in opposite orders, each by more than any stated margin, and it's otherwise too close to tell if one is within that margin. Signs are counted likewise. A percentage is null where the mean size is within the margin. Agreement between methods doesn't show that they're right.", "quantities": [{"quantity": "the relaxation volume, in Å³", "methods_and_checks": ["Plane-wave PAW DFT, from supercells' stresses, with each method on its own lattice. On about 4×4×4 k-points the main method (PBEsol, or RPBE in Fe, Co and Ni) missed 63 measured volumes of solutes and vacancies in elemental metals by just over 25% of their mean size on average, with every clear sign right, which narrowly fails a mark that was set beforehand. It was worst in iron and for both vacancies that were checked, whose contractions came out about twice the measured ones. No compound was checked. The series' departures from straight lines depend on the k-mesh, and are unsure."], "members": [{"member": "B2 NiAl", "PBEsol": -3.1, "r²SCAN": -3.0, "RPBE": -3.5}, {"member": "fluorite-type NiSi2", "PBEsol": -5.9, "r²SCAN": -5.6, "RPBE": -6.5}, {"member": "orthorhombic NiSi", "PBEsol": -4.5, "r²SCAN": -4.2, "RPBE": -4.7}], "agreement": {"margin": 0.7, "all methods": {"on_each_member's_sign": {"agree": 3, "disagree": 0}, "on_each_pair's_order": {"agree": 3, "disagree": 0}}, "r²SCAN against PBEsol": {"on_each_member's_sign": {"agree": 3, "disagree": 0}, "on_each_pair's_order": {"agree": 3, "disagree": 0}, "mean_difference": 0.233, "mean_absolute_difference_as_percent_of_the_mean_size": 5.2, "mean_absolute_difference_in_changes_between_members_as_percent_of_their_mean_size": 7.1}, "RPBE against PBEsol": {"on_each_member's_sign": {"agree": 3, "disagree": 0}, "on_each_pair's_order": {"agree": 3, "disagree": 0}, "mean_difference": -0.4, "mean_absolute_difference_as_percent_of_the_mean_size": 8.9, "mean_absolute_difference_in_changes_between_members_as_percent_of_their_mean_size": 14.3}}}]}